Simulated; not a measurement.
{"step": "Ir(C2H4)* → Ir* + C2H4*", "covered_by": "N*, 6 in the cell, or 5.8 a nm²", "face": "Ir(111)", "about": "Part of a network of reactions for the thermal atomic layer deposition of Ir on itself. The slab was cut from the crystal at rev-vdW-DF2's lattice (a = 3.859 Å), and is 11.1 Å thick, with its lowest 67% of atoms held. In rev-vdW-DF2's tests of this slab with Cl, CO and an adatom, a finer k-mesh than the energies' moved an energy of adsorption by up to 0.02 eV (1.0%), a wider cell (where the site was the same) by 0.05 eV (2.3%), and more held layers by 0.06 eV (2.9%), where the percentages are of those energies' mean size.", "method": "Plane-wave PAW DFT in our DFT code. rev-vdW-DF2 made the structures and vibrations, from starts that learned potentials proposed, and r²SCAN+rVV10, optB88-vdW and RPBE are single points on those structures. optB88-vdW is close kin to rev-vdW-DF2, so their agreement shows little. RPBE has no dispersion, so it binds large fragments too weakly, to the slab and to each other. A star marks what is adsorbed. Energies are electronic, with no zero-point energy unless they say so. PET-MAD ran with D3 dispersion. The slab is Ir96, with its lowest 64 atoms held, in a cell of 1.03 nm² by 30 Å, with a dipole correction. Its k-mesh is 2×2 shifted for structures and 3×3 shifted for energies, which are extrapolated from a Gaussian smearing of 0.2 eV. Each energy had a search for lower electronic states. rev-vdW-DF2's also tested for a magnet, and the other methods have spin only where it found one. In a bond or a structure the slab's atoms are marked (s) and the layer's (l), and z is from the slab's highest atom under the layer alone. Atoms count as bonded within 1.22 times the sum of their covalent radii plus 0.1 Å, and hollows of different stacking aren't told apart. Wavenumbers are with the slab held still, so by the reduced mass the stretch of a bond to one of its atoms is too low, by up to about half where that atom is much the lighter. The layer is held still too, so the stretch of a heavy atom's bond to one of its light atoms can be several times too low. The layer's copies are spectators, and whatever the equation names is added to them. Every structure has that same count, which stay whole on the slab but are arranged anew, and its energy is taken against the layer alone, as its own search arranged it, which needn't be the lowest way. What is added can squeeze the spectators into the rest of a small cell, which can cost more than on a wide face at this coverage. Only a metal atom that is added, bare or in a complex, may bond to spectators, and not if one of its ligands is their like. Any other bond to one counts as another species, and so as another step. Whether such a layer would form, or last at a process's temperature, isn't tested here. Each reactant and product is at its lowest found, in a cell of its own with the whole layer.", "the_layer_alone_in_rev-vdW-DF2": {"copies_by_their_bonds": {"N to 3 Ir": 6}}, "search": "The learned potential PET-MAD began 32 scans, tried tops in 96 further arrangements of the spectators, and refined the lowest. A further search put DFT's top on the clean face among the spectators. DFT tried only the lowest few paths, and a lower one may exist. Moves between sites, of the spectators too, are taken to be faster than the step.", "known_errors": ["Against 15 barriers of small molecules on Ru, Rh, Ir and NiAl, derived from measurements (three are those of functionals that match molecular beams, one of them RPBE), the mean absolute error was 0.41 eV (46% of the mean size) in rev-vdW-DF2, 0.50 (55%) in r²SCAN+rVV10, 0.35 (39%) in optB88-vdW and 0.16 (18%) in RPBE. On average rev-vdW-DF2 put the 7 from the gas 0.56 eV (77%) too low, the 5 splittings on the surface 0.29 eV (31%) too low and the 3 recombinations 0.28 eV (22%) too high. In rev-vdW-DF2, 29 differences between them of over 0.2 eV (0.87 on average) were 58% off, and 86% had the right sign. So rev-vdW-DF2 missed our pass mark (0.2 eV and 25%, with differences under 50% off and 85% right in sign). RPBE met it. Trends between faces are barely tested. No measured case had a halogen, a precursor or a large ligand, or was on Mo or a silicide.", "In all 26 whole reactions that were checked against tabulated enthalpies (of metal halides, carbonyls and RuO₄), all four methods put the way from the gaseous precursor to the film too far uphill, by a mean 1.6 to 1.9 eV a molecule (47% to 57% of the mean size). Their spread doesn't show this error, and how it's shared among the steps is unknown.", "That check is of clean faces. Among spectators only two values were checked, water's binding among O on Ru and CO's barrier to burning among O on Rh (with 0.44 of a layer, against the measured 0.5), and the mean absolute error was 0.18 eV (20% of the mean size) in rev-vdW-DF2, 0.33 (37%) in r²SCAN+rVV10, 0.18 (21%) in optB88-vdW and 0.27 (30%) in RPBE. These are too few for a pass.", "A lower arrangement may exist. A fragment that is no step's reactant has seldom had such a start.", "Of 161 random states and tops on covered faces, a search twice as long from another seed found one lower by over 0.1 eV for 29 (18%), by 1.12 eV at most, and only a higher one for 25. It found one for 1 of the 2 that had none.", "In 14 random cases with no spin in the narrower cells, VASP's r²SCAN+rVV10 gave the saddles' heights over their two ends within 0.008 eV of this program's on average (1.0% of their mean size), and 0.04 eV at worst."], "outcome": "On the lowest proposed path DFT couldn't converge this step's saddle, so the barrier is only an estimate, which may be too high or too low. The top is no stationary point: DFT relaxed it with its reacting coordinates held where PET-MAD's path was highest, and with springs on any other bond within the adsorbate that was about to part. ", "top_above_the_reactants_eV": {"clean": {"rev-vdW-DF2": 1.09, "r²SCAN+rVV10": 1.11, "optB88-vdW": 1.12, "RPBE": 1.48}}, "top_above_the_products_eV": {"clean": {"rev-vdW-DF2": 0.41, "r²SCAN+rVV10": 0.36, "optB88-vdW": 0.45, "RPBE": 0.44}}, "reaction_energy_eV": {"covered": {"rev-vdW-DF2": 0.54, "r²SCAN+rVV10": 0.55, "optB88-vdW": 0.55, "RPBE": 1.04, "range": "0.50 eV, 75% of their mean size (0.01 eV without RPBE)", "signs": "agree"}, "clean": {"rev-vdW-DF2": 0.68, "r²SCAN+rVV10": 0.74, "optB88-vdW": 0.67, "RPBE": 1.04}}, "in_rev-vdW-DF2": {"apart": {"Ir(C2H4)*": "Ir to 3 Ir; Ir to a spectator's N (×2)", "Ir*": "Ir to 3 Ir; Ir to a spectator's N (×2)", "C2H4*": "C to 1 Ir (×2)"}, "at_the_top": {"bonds_to_the_slab_Å": {"Ir1–Ir(s)": [2.57, 2.66, 2.71], "C2–Ir(s)": [2.14], "C5–Ir(s)": [2.14]}, "own_bonds_Å": {"C2–H3": 1.09, "C2–H4": 1.09, "C2–C5": 1.43, "C5–H6": 1.11, "C5–H7": 1.09}, "bader_charge_e": 0.6, "bader_charges_e": {"Ir1": 0.52, "C2": -0.06, "H3": 0.09, "H4": 0.07, "C5": -0.1, "H6": 0.01, "H7": 0.08}, "work_function_eV": {"the_layer_alone": 6.12, "with_it": 4.92}, "wavenumbers_cm-1": "50i 84 103 151 166 196 385 465 737 798 858 972 1007 1159 1165 1395 1454 2825 3024 3067 3112", "to_the_nearest_spectators_Å": ["Ir1–N(l) 1.84", "Ir1–N(l) 2.00", "H3–N(l) 2.37"], "structure_Å": "Ir1 0.00 0.00 2.03; C2 -3.44 0.43 2.74; H3 -4.41 0.93 2.73; H4 -3.47 -0.64 2.97; C5 -2.28 1.19 3.09; H6 -1.48 0.71 3.68; H7 -2.34 2.27 3.25; Ir(s) -0.45 -1.63 -0.08; Ir(s) -2.30 0.83 0.98; Ir(s) 0.90 0.89 -0.20; N(l) 0.93 -1.47 1.42; N(l) -0.45 1.73 1.12; N(l) -6.01 1.50 1.06"}}, "notes_on_the_results": {"doubts": ["The top, with the layer, moves an atom of the slab by about 1.28 Å, so it doesn't simply lie on the face as that was cut."]}, "run_times": ["a search for a fragment's layers with the learned potential PET-MAD (116 atoms): 1,474 s on 16 vCPUs (AMD EPYC).", "anneals by molecular dynamics, and relaxations with a learned potential, and not DFT (102 atoms): 120 s on one shared H100.", "relaxations with a learned potential, and not DFT (102 atoms): 1 s on one shared H100.", "rev-vdW-DF2 relaxation of a slab in our DFT code, 5 runs (102 atoms): 79 to 140 s each on 16 vCPUs (AMD EPYC).", "rev-vdW-DF2 single point on a slab in our DFT code, with a search for lower electronic states, 4 runs (102 to 109 atoms): 42 to 1,057 s each on 16 vCPUs (AMD EPYC, Intel Xeon).", "a search for a fragment's poses with the learned potential PET-MAD (103 atoms): 901 s on 16 vCPUs (Intel Xeon).", "a search for a step's saddles with the learned potential PET-MAD, 3 runs (103 to 109 atoms): 944 to 3,021 s each on 16 vCPUs (AMD EPYC, Intel Xeon).", "a search for a fragment's poses among spectators with the learned potential PET-MAD (109 atoms): 354 s on 16 vCPUs (AMD EPYC).", "rev-vdW-DF2 search for a saddle and its ends in our DFT code, with the learned potential PET-MAD choosing the steps (109 atoms): 9,546 s on 16 vCPUs (Intel Xeon).", "r²SCAN+rVV10 single point on a slab in our DFT code, with a search for lower electronic states, 2 runs (102 to 109 atoms): 347 to 360 s each on 16 vCPUs (AMD EPYC, Intel Xeon).", "optB88-vdW single point on a slab in our DFT code, with a search for lower electronic states, 2 runs (102 to 109 atoms): 102 to 114 s each on 16 vCPUs (AMD EPYC).", "RPBE single point on a slab in our DFT code, with a search for lower electronic states, 2 runs (102 to 109 atoms): 91 to 93 s each on 16 vCPUs (AMD EPYC).", "rev-vdW-DF2 force constants of an adsorbate by finite differences in our DFT code, 2 runs (109 atoms): 1,572 to 1,666 s each on 16 vCPUs (Intel Xeon)."]}